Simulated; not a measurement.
{"formula": "V3O5F", "space_group": "Pm", "property": "refractive index and optical absorption", "method": {"name": "r²SCAN+U by independent particles, moved to HSE06's gap, without excitons, local fields, phonons or spin–orbit coupling", "program": "dft", "known_error": "We have no test on magnets, and in our tests on 54 other crystals with direct gaps over 1.2 eV, it missed the refractive index measured below the gap by 3% on average."}, "notes": ["HSE06 can hold up moments and open a false gap in a compound that is really a metal, as many with one d electron or a mixed valence are.", "The onsets share the error of HSE06's gap. In our tests on seven magnetic oxides of Ti or V, HSE06's gap was 0.9 to 2.2 eV wider than the measured one.", "Coordinates of k are in the reciprocal axes of the conventional cell.", "The remaining notes are on the crystal's structure and ground state.", "In our tests on oxides, the gap in r²SCAN with a U missed measured ones by 0.5 eV on average, and was about as often too wide as too narrow.", "r²SCAN+U can choose the wrong magnetic order, or give one to a crystal that really has none."], "caution": "Some of these results are doubtful; see the notes after them.", "values": {"refractive_index_at_long_wavelengths": 3.12, "electronic_permittivity": 9.73, "refractive_index_at_589_nm": 2.55, "refractive_index_at_589_nm_by_polarisation": {"perpendicular to the ab plane": 1.66, "along b": 2.6, "along a": 3.21}, "birefringence_at_long_wavelengths": 0.566, "birefringence_at_589_nm": 1.559, "abbe_number": null, "onset_of_direct_absorption_at_1_per_μm_eV": 1.1, "onset_above_band_gap_eV": 0.2, "onset_of_direct_absorption_at_10_per_μm_eV": 1.17, "direct_absorption_at_589_nm_per_μm": 23, "efficiency_of_an_ideal_solar_cell_0.5_μm_thick_by_direct_absorption_percent": 24.8}, "structure": {"cell": {"a": 6.362, "b": 3.003, "c": 10.106, "beta": 108.27}, "sites": [["V", "1a", 0, 0, 0], ["V", "1a", 0.326, 0, 0.6525], ["V", "1a", 0.6417, 0, 0.3007], ["V", "1b", 0.1564, 0.5, 0.3266], ["V", "1b", 0.4567, 0.5, 0.9766], ["V", "1b", 0.8349, 0.5, 0.6733], ["O", "1a", 0.073, 0, 0.1976], ["O", "1a", 0.2079, 0, 0.4586], ["O", "1a", 0.4118, 0, 0.8479], ["O", "1a", 0.55, 0, 0.1202], ["O", "1a", 0.8731, 0, 0.7928], ["O", "1b", 0.1033, 0.5, 0.6563], ["O", "1b", 0.1799, 0.5, 0.9929], ["O", "1b", 0.4452, 0.5, 0.3243], ["O", "1b", 0.515, 0.5, 0.6511], ["O", "1b", 0.8413, 0.5, 0.3273], ["F", "1a", 0.7446, 0, 0.5274], ["F", "1b", 0.7803, 0.5, 0.9926]], "relaxed_in": "r²SCAN+U (U = 1 eV on V)", "starting_structure": "a calculated one from the Materials Project"}, "ground_state": {"method": "r²SCAN+U", "program": "dft", "energy_above_hull_meV_per_atom": 18, "magnetic_order": "ferromagnetic"}, "notes_on_the_results": {"notes": ["Every transition is moved up by 0.78 eV, which makes the least direct gap 1.09 eV, as in HSE06. The band gap in HSE06 is 0.90 eV, and without phonons nothing is absorbed between the two.", "The transition across r²SCAN+U's least direct gap, at the zone-boundary point k = (0, 0.5, 0), is forbidden or nearly so: its Kane energy 2|p|²/m is under 0.01 eV. No transition at that point up to 3.0 eV higher has a mean Kane energy of 1 eV. But absorption is strong just above that gap, so the transition across the least direct gap doesn't describe the edge.", "The polarisations' onsets lie close together: their spread, from where one reaches 1 per μm to where all do, is 0.03 eV.", "Up to 8 eV, the mean ε₂, smoothed by 0.1 eV, has peaks of 11 at 1.4 eV and 6.6 at 4.9 eV.", "Light of 589 nm lies above the direct gap, so the index there is the real part of a complex one, which we haven't tested and which can change fast with the wavelength. The mean index doesn't rise from 656 nm to 486, where it is 2.53 and 1.92, so it has no Abbe number.", "Sunlight (AM1.5G) offers 52.1 mA/cm² above the band gap of 0.90 eV, of which a film 500 nm thick on a mirror, with no reflection at its front, absorbs 44.2 by direct transitions. With only the radiative loss of a perfect absorber with that gap, a film's efficiency would be 24.8%. That is as uncertain as the absorption near the edge.", "The shift exceeds the gap that it corrects, so the strength of the absorption near the edge is uncertain. Where that absorption is strong, the index is uncertain too, even at long wavelengths. In a magnet one shift for all transitions is crude, and those within an ion's own shell, which colour many such crystals, are missing.", "The remaining notes are on the crystal's structure and ground state.", "The crystal lies 18 meV per atom above another structure of this formula, one from the Materials Project in space group Pmn2_1."]}, "run_times": {"this_property": ["HSE06 single point with band energies, 2 runs (18 atoms, 40 k-points, bands at 10 k-points, spin-polarised): 68 to 90 s each on 16 vCPUs (AMD EPYC).", "PBEsol+U single point, 2 runs (18 atoms, 18 k-points, spin-polarised): 12 to 14 s each on 4 vCPUs (Intel Xeon).", "PBEsol+U search for the lowest filling of the orbitals (18 atoms, 18 k-points, spin-polarised, light settings): 1.7 min on 4 vCPUs (AMD EPYC).", "r²SCAN+U single point with independent-particle optics (18 atoms, 192 k-points, 96-point k-mesh for the optics, 155 bands, k·p interpolation between the k-points, spin-polarised): 55 s on 16 vCPUs (AMD EPYC).", "r²SCAN+U single point with independent-particle optics (18 atoms, 192 k-points, 1 k-point for the optics, 51 empty bands, spin-polarised): 85 s on 16 vCPUs (AMD EPYC).", "Together these used 88 vCPU-minutes."]}}